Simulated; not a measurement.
{"formula": "Rb3Ca(PO4)2", "space_group": "C2/m", "property": "magnetic ground state among collinear orders", "method": {"name": "r²SCAN", "program": "dft", "known_error": "On insulators without a U in our tests, it told rightly whether a magnet has a net moment or is an antiferromagnet in 124 of 135, missed measured ordered moments by 0.4 μB on average, and gave an order to 9 of 22 that really have none. Its competing phases and elements may have used any of our builds. Put on one zero, their energies agreed within 0.13 meV per atom in nine of ten, but about one magnetic run in fifty ended in another state."}, "notes": ["The moments are spins alone, and a site's is that within a sphere whose radius is about 0.4 of its atom's shortest bond.", "A label such as O2 counts that element's sites, in the structure's order.", "By the formula's charges, its anions' p bands have holes, which r²SCAN tends to spread too far. A real crystal would probably trap those, on single anions or between two, and so have a wider gap."], "caution": "Some of these results are doubtful; see the notes after them.", "structure": {"cell": {"a": 10.16, "b": 5.801, "c": 7.691, "beta": 95.05}, "sites": [["Rb", "2a", 0, 0, 0], ["Rb", "4i", 0.3264, 0, 0.2947], ["Ca", "2c", 0, 0, 0.5], ["P", "4i", 0.3472, 0, 0.74], ["O", "4i", 0.1966, 0, 0.6899], ["O", "4i", 0.3642, 0, 0.9424], ["O", "8j", 0.0895, 0.2823, 0.3308]], "relaxed_in": "r²SCAN", "starting_structure": "a calculated one from the Alexandria database"}, "values": {"magnetic_order": "ferromagnetic", "kind_of_order_is_decided_in_this_method": false, "net_moment_μB_per_formula_unit": 1.0, "magnetisation_T": 0.052, "site_moments_μB": {"O2": 0.26, "O1": 0.1}, "list_of_orders_from_another_structure_or_filling": [{"order": "parallel spins", "energy_meV_per_magnetic_atom": 0}, {"order": "spins opposed in 1/3 of the O–O pairs at 3.51 Å, all at 6.81 Å and 2/3 at 7.55 Å", "energy_meV_per_magnetic_atom": 10.5}, {"order": "spins opposed in 1/3 of the O–O pairs at 3.51 Å, all at 6.81 Å and 1/3 at 7.55 Å", "energy_meV_per_magnetic_atom": 10.7}, {"order": "spins opposed in 2/3 of the O–O pairs at 3.51 Å, none at 6.81 Å and 1/3 at 7.55 Å", "energy_meV_per_magnetic_atom": 10.8}, {"order": "spins opposed in all of the O–O pairs at 3.51 Å, all at 6.81 Å and none at 7.55 Å (0.2 μB on O)", "energy_meV_per_magnetic_atom": 25}]}, "ground_state": {"method": "r²SCAN", "program": "dft", "energy_above_hull_meV_per_atom": 30}, "notes_on_the_results": {"notes": ["By their coarse meshes of k-points, the list's energies can be several meV off.", "The runs in the list of orders had another structure, spin state or filling of the orbitals than the ground state, so their energies don't measure the coupling of its spins.", "The crystal's relaxation began in space group P-3m1 with 14 atoms in the primitive cell, and didn't keep that symmetry.", "The magnetic order is undecided, since the lowest states are too close to rank with confidence. One of them has opposed spins and no net moment, and the values are for another.", "This is the lowest state found from ten collinear starts. The list's distances and energies, per magnetic atom, are from rougher runs with fewer k-points, on the structure to which parallel spins first relaxed. With the two compared states relaxed and with the full k-points, the best other state (spins opposed in 2/3 of the pairs at 3.51 Å, none at 6.81 Å and 1/3 at 7.55 Å) lies 0.2 meV per magnetic atom higher. The gap depends on the order: in r²SCAN and on the same k-points, another state, with opposed spins and no net moment, has a gap that is 0.12 eV wider. The list leaves out further states, from +11.7 up. The atoms that count as magnetic here are 1/4 of the O.", "Parallel spins gain 30 meV per magnetic atom by a distortion that changes the crystal's symmetry, to which an opposed order led, and the comparison allows for that."]}}